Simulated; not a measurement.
{"formula": "CsSn", "space_group": "P-43n", "property": "lattice thermal conductivity", "of": {"temperature_K": 300}, "method": {"name": "the phonons' Boltzmann equation with three-phonon, four-phonon and isotope scattering, and wave-like tunnelling between branches, on forces from r²SCAN", "program": "The DFT code, phono3py 4.13 and FourPhonon 1.3, with our own scripts for the force constants", "known_error": "In our test of r²SCAN near 300 K on 7 crystals with such strongly damped phonons, it was typically a factor of 1.4 from the measured value, and mostly too low."}, "notes": ["The conductivity is a mean over directions, for the perfect lattice as it is at 0 K, whether or not that survives to this temperature.", "The force constants were fitted to the forces in 22 randomly displaced supercells, with Born charges found by perturbation theory with r²SCAN.", "The strongest bonds set the cubic forces' share, which says little of a loosely held atom.", "The carriers' medians are weighted by the heat that each mode carries, and that of the free path needn't be the product of the other two. These medians follow whichever modes still carry the heat, so more scattering can raise them.", "Branches are counted from the lowest at each wavevector.", "The phonons' mesh has 125 wavevectors, and a listed mode's share of the heat is that of all its equivalent wavevectors together. The modes nearest Γ also stand for the longer waves that the mesh misses, so their shares, and those of the lowest frequencies, depend on the mesh.", "Tunnelling between branches is in the conductivity, and is left out of the shares of the heat and of the medians.", "An element's sites are numbered in the order in which the structure lists them.", "Wavevectors q are in the reciprocal axes of the conventional cell.", "The values leave out spin–orbit coupling.", "The remaining notes are on the crystal's structure and ground state.", "The gap in r²SCAN is typically 20 to 30% too narrow, by our tests."], "caution": "Some of these results are doubtful; see the notes after them.", "values": {"conductivity_W_per_m_K": 0.25, "isotopically_pure_conductivity_W_per_m_K": 0.25, "conductivity_in_100_nm_grains_W_per_m_K": 0.22, "frequency_below_which_heat_is_carried_in_100_nm_grains_cm-1": {"50%": 12, "90%": 28}, "percent_of_heat_by_the_lowest_three_branches_in_100_nm_grains": 67, "lattice_thermal_diffusivity_mm2_per_s": 0.3, "isochoric_heat_capacity_MJ_per_m3_K": 0.83, "heat_carriers": {"median_free_path_nm": 20, "median_speed_km_per_s": 0.97, "median_lifetime_ps": 15, "percent_of_heat_capacity_that_carries_half_the_heat": 0.33}, "frequency_below_which_heat_is_carried_cm-1": {"50%": 11, "90%": 25}, "percent_of_heat_by_frequency_cm-1": {"0 to 5": 12, "5 to 10": 32, "10 to 15": 29, "15 to 20": 13, "20 to 25": 5, "25 to 30": 3, "30 to 35": 3, "over 35": 4}, "percent_of_heat_by_branch": {"1": 25, "2": 23, "3": 25, "4": 4, "5": 3, "6": 4, "7 to 192": 15}, "modes_that_carry_the_most_heat": [{"branch": 3, "at": "q = (1/5, 0, 0)", "equivalent_wavevectors": 6, "frequency_cm-1": 10, "speed_km_per_s": 2.1, "lifetime_ps": 28, "percent_of_heat": 10.3}, {"branch": 3, "at": "q = (1/5, 1/5, 0)", "equivalent_wavevectors": 12, "frequency_cm-1": 12, "speed_km_per_s": 1.8, "lifetime_ps": 18, "percent_of_heat": 9.0}, {"branch": 2, "at": "q = (1/5, 0, 0)", "equivalent_wavevectors": 6, "frequency_cm-1": 4, "speed_km_per_s": 0.94, "lifetime_ps": 79, "percent_of_heat": 6.0}, {"branch": 1, "at": "q = (1/5, 0, 0)", "equivalent_wavevectors": 6, "frequency_cm-1": 4, "speed_km_per_s": 0.94, "lifetime_ps": 79, "percent_of_heat": 6.0}, {"branch": 1, "at": "q = (1/5, 1/5, 0)", "equivalent_wavevectors": 12, "frequency_cm-1": 6, "speed_km_per_s": 0.97, "lifetime_ps": 44, "percent_of_heat": 6.0}, {"branch": 2, "at": "q = (1/5, 1/5, 0)", "equivalent_wavevectors": 12, "frequency_cm-1": 8, "speed_km_per_s": 1.2, "lifetime_ps": 26, "percent_of_heat": 5.7}, {"branch": 2, "at": "q = (2/5, 1/5, 0)", "equivalent_wavevectors": 24, "frequency_cm-1": 11, "speed_km_per_s": 1.2, "lifetime_ps": 13, "percent_of_heat": 4.2}, {"branch": 1, "at": "q = (2/5, 1/5, 0)", "equivalent_wavevectors": 24, "frequency_cm-1": 10, "speed_km_per_s": 0.91, "lifetime_ps": 18, "percent_of_heat": 3.5}], "heat_capacity_weighted_anharmonic_linewidth_percent_of_frequency": 5.2, "cubic_forces_at_classical_thermal_displacements_percent_of_harmonic": 24, "four_phonon_percent_of_heat_carrying_phonons_scattering": 8, "tunnelling_percent_of_conductivity": 45}, "structure": {"cell": {"a": 14.688}, "sites": [["Cs", "8e", 0.1666, 0.1666, 0.1666], ["Cs", "24i", 0.0655, 0.1414, 0.6638], ["Sn", "8e", 0.429, 0.429, 0.429], ["Sn", "24i", 0.0661, 0.4231, 0.6802]], "relaxed_in": "r²SCAN", "starting_structure": "a measured one from the Crystallography Open Database"}, "ground_state": {"method": "r²SCAN", "program": "dft", "energy_above_hull_meV_per_atom": 0, "magnetic_order": "none"}, "notes_on_the_results": {"notes": ["The conductivity would be 5% higher without four-phonon scattering, and unchanged in the relaxation-time approximation.", "Our own correction for the longest sound waves, which phono3py's mesh samples poorly, gives 10% of the conductivity.", "The grains' walls are taken to scatter every phonon. The conductivity in grains includes 0.11 W/(m K) of tunnelling, which was calculated again with the walls' scattering added to the modes' widths.", "Tunnelling isn't calculated again for the mean values without four-phonon scattering and with one isotope of each element, but is held at 0.11 W/(m K).", "By the fitted force constants, the lowest optical mode at Γ is 16 cm⁻¹, with 50% of its kinetic energy on Cs (33% on Cs2 and 17% on Cs1) and 50% on Sn (27% on Sn2 and 23% on Sn1); and the lowest mode of the waves that double the cell, at X, is 10 cm⁻¹, moving the atoms mostly across the wavevector, with 53% of its kinetic energy on Cs (37% on Cs2 and 15% on Cs1) and 47% on Sn (35% on Sn2 and 13% on Sn1). Under 40 cm⁻¹ the fit can be off by tens of cm⁻¹, and can hide a weak instability. A mode can be low because its atoms are heavy, so these shares needn't show which atom is held most loosely.", "At 300 K its phonons are strongly damped. Heat then also shifts their frequencies, which is left out, and can change the value by a third or more.", "A separate calculation of its harmonic spectrum, by frozen waves, found no imaginary mode at its own wavevectors.", "The remaining notes are on the crystal's structure and ground state.", "Its volume ends 5% larger than in the measured structure from which it began, which is beyond the usual error."]}, "run_times": {"this_property": ["Drawing of randomly displaced supercells: 3 s on 4 vCPUs (AMD EPYC).", "r²SCAN single point, 26 runs: from 55 s (192 atoms, 1 k-point) to 8.8 min (320 atoms, 2 k-points) on 16 vCPUs (Intel Xeon), summing to 2.0 h.", "r²SCAN DFPT permittivity and Born charges with their ground state (64 atoms, 3×3×3 k-mesh, further k-points of its own for the field's response): 3.4 min on 16 vCPUs (Intel Xeon).", "phono3py and FourPhonon, phonon Boltzmann transport with three-phonon scattering and randomly sampled four-phonon processes, after a fit of force constants to given forces (64 atoms, 125 three-phonon q-points): 6.7 min on 16 vCPUs (AMD EPYC).", "Together these used 35 vCPU-hours."]}}